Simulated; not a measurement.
{"film": "amorphous Ga–Zn oxide (Ga:Zn = 1:2)", "defect": "one H in an oxygen vacancy", "method": "Plane-wave PAW DFT in VASP 6.6.1, with the potentials In_d, Ga_d_GW, Zn, O and H, at 450 eV, in a periodic amorphous cell of about 72 metal atoms, made self-consistent at the one k-point (¼, ¼, ¼). Each run begins with a rough one in PBEsol, which in a charged cell gives a BRMIX warning, as it starts from neutral atoms. Every run is a single point at a structure that r²SCAN relaxed in our DFT code, in a cell that a learned potential had quenched. A defect's structure is a minimum from a search about one site. It needn't be the lowest there, nor its charge the stable one. The cell has one defect for about 100 O, and a uniform background cancels any charge. Its O are matched to the perfect film's by the least movement, which also names any vacant site, and a distance from the defect is from the nearest of that site and its H. r²SCAN and LAK are meta-GGAs, and HSE06 is a screened hybrid. A shift is a core electron's binding energy, as XPS sees it, less its element's mean in the perfect cell. An initial-state shift has no hole, and is that of the depth of r²SCAN's 1s level, for the metals too. A shift with the hole comes from the cost in total energy of taking an electron from one atom's O 1s, In 3d, Ga 2p or Zn 2p shell and out of the cell, while the valence electrons relax, without spin, and the atoms and the other core electrons are held. That cost less the 1s level's depth is set against its mean over eight O, or two atoms of that metal, drawn at random from the perfect cell, and the difference is added to the initial-state shift. A defect's cell is aligned with the perfect one on the levels of the half of the atoms that lie furthest from the defect. The atoms described are any hydroxyl's O, the nearest metal to any H on metal and, where electrons are trapped, the nearby metal or pair of metals whose spheres gain most s electrons in r²SCAN. Beside an H, those must also match the metals that hold the electrons in our DFT code. If that leaves no O or no metal, the most changed one is added, which is that within 4 Å whose 1s level the defect moves most, up or down. In, Ga and Zn count as bonded to O within 2.65, 2.35 and 2.5 Å, and to H within 2.45, 2.2 and 2.25, and H to O within 1.3.", "film's_making": "The film is modelled by 7 cubic, periodic and stoichiometric cells of 156 atoms, with no surface and no hydrogen of their own. A learned potential cooled each from a melt, at 30 K/ps from 1,900 to 700 K, at no pressure. Most compositions were cooled more slowly, but those like this one then tend to crystallise. 1 more of this film's cells was dropped for beginning to crystallise. r²SCAN relaxed the cells to zero pressure, though a cube keeps a shear stress of about 1 GPa, and aged them: it put a vacancy (neutral, and +2) or a proton at each O, or a hydride beside each metal atom, relaxed, undid that and relaxed again, and kept any form that was over 0.04 eV lower with no O–O or metal–metal bond. A wider search can still find lower ones. A sputtered or ALD film isn't made so, and its structure may differ.", "known_errors": "An initial-state shift can have the wrong sign beside a defect: in our first 450 or so defects, r²SCAN's hole added 0.4 to 1.0 eV at a hydroxyl, and took 0.3 to 1.0 eV from a metal with trapped electrons, 0.2 ± 0.1 from a hydride's metal and 0.1 ± 0.2 from an O beside a vacancy. Beside a charged defect that was alone, with no free carriers, the shifts would be roughly 0.2 eV higher for each positive charge and lower for each negative one, which can be 100% of them, and that isn't added. The few drawn atoms leave the zero of the shifts with a hole unsure by about 0.04 eV, or 8% of a shift of 0.5 eV. In five defects' cells, a cutoff of 600 eV or four k-points moved r²SCAN's shifts by at most 0.01 eV, or 2% of their mean size. Between gases, such shifts were within about 5% of those of PySCF with all electrons, though each metal had only two or three gases. No larger cell was tried, and no second code has repeated a film.", "lab_check": "Against hydroxyls' measured O 1s shifts in eight crystalline hydroxides and oxyhydroxides, r²SCAN's were 14% (0.16 eV) off on average, mostly too small, which passes our bar of 25%. LAK's and HSE06's were 12% off. In amorphous InGaZnO₄, ZnGa₂O₄ and ZnAl₂O₄, seven separations of O 1s from a metal's line, less the same in that metal's own oxide, were 92% (0.23 eV) off in r²SCAN, which misses that bar, though the sources themselves scatter by 0.1 to 0.3 eV. The shifts of metal–metal bonds in GaSe and InSe had the right sign and were 33% too small, but are too few for a test. No shift at a vacancy or a hydride was checked.", "series": "XPS shifts: single H atoms in oxygen vacancies in amorphous Ga–Zn oxide (Ga:Zn = 1:2)", "cell": {"name": "cell 6, site 126", "atoms_with_no_defect": "Ga24 Zn48 O84", "side_Å": 12.54, "film's_density_g/cm³": 5.14}, "charge": "−1", "hydrogen_is": "H on metal", "metals_about_the_vacant_site_in_the_perfect_film": "GaZn3", "atoms_within_4_Å_of_the_defect_or_described_below,_by_their_numbers_in_this_cell,_xyz_in_Å": "the vacant site: 0.36 0.38 -0.21; H 155: 0.00 0.00 0.00; Zn 59: 0.96 -1.30 -0.23; Zn 62: -1.31 0.95 -1.00; Ga 13: 2.26 1.50 -0.85; Zn 63: -0.31 1.39 1.81; O 101: 2.70 -0.26 -0.19; O 120: -1.96 -0.78 -1.53; O 136: -1.91 1.74 0.65; O 153: -0.35 2.33 -1.98; O 116: 1.30 0.57 2.46; O 132: 1.08 -2.65 1.22; O 112: 2.29 0.88 -2.66; O 111: 1.37 -2.19 -1.92; Zn 27: 3.10 0.22 1.69; Zn 57: 1.14 -1.37 2.90; Zn 38: 1.67 3.48 0.68; Zn 39: 0.49 1.53 -3.49; O 105: -0.02 3.40 1.86; O 118: -1.63 0.89 3.26; Zn 25: -3.17 0.79 1.85; Ga 2: -3.51 -1.34 -0.65; Zn 30: -1.45 -1.34 -3.27; O 109: -3.55 -0.97 1.13; Zn 71: 2.55 -1.10 -3.04; Zn 68: -0.46 -3.73 1.09", "about_this_form": ["Its H is bonded as at charge +1, and metals nearby trap the two further electrons. Except in Ga-rich films with no In, such forms nearly always lie over their site's form at +1 in HSE06, even with the Fermi level at the conduction edge.", "The film doesn't go back once this defect is undone, so its changes include a lasting rearrangement."], "atoms": [{"line": "O 1s of atom 136", "is": "the most changed O within 4 Å", "neighbours_(and_how_many_O_each_metal_has)": "Zn at 1.93 Å (3 O), Zn at 1.95 Å (4 O), Zn at 1.98 Å (5 O), Zn at 2.01 Å (4 O)", "from_the_defect_Å": 2.67, "in_the_perfect_film": "Zn at 1.92 Å (4 O), Zn at 1.93 Å (4 O), Zn at 1.95 Å (5 O), Zn at 2.07 Å (5 O)", "moved_from_there_Å": 0.11, "initial-state_shift_in_r²SCAN_eV": -0.36, "of_which_the_change_from_the_perfect_film_eV": 0.34, "shift_with_the_hole_eV": {"r²SCAN": -0.5, "LAK": -0.56, "HSE06": -0.57}}, {"line": "Zn 2p of atom 59", "is": "the nearest metal to an H on metal", "neighbours": "O at 1.95, 1.98 and 2.03 Å; H at 1.63 Å; nearest metal Zn at 3.07 Å", "from_the_defect_Å": 1.63, "in_the_perfect_film": "O at 1.92, 1.97, 1.97 and 2.12 Å; nearest metal Ga at 2.79 Å", "moved_from_there_Å": 0.2, "initial-state_shift_in_r²SCAN_eV": 0.29, "of_which_the_change_from_the_perfect_film_eV": 0.32, "shift_with_the_hole_eV": {"r²SCAN": -0.11, "LAK": -0.15, "HSE06": -0.16}}, {"line": "Ga 2p of atom 13", "is": "a metal with a share of the trapped electrons", "neighbours": "O at 1.91 and 1.93 Å; nearest metal Zn at 2.57 Å", "from_the_defect_Å": 2.3, "in_the_perfect_film": "O at 1.84, 1.85, 1.87 and 1.90 Å; nearest metal Zn at 2.79 Å", "moved_from_there_Å": 0.59, "s_electrons_gained_in_r²SCAN": 0.21, "initial-state_shift_in_r²SCAN_eV": 0.53, "of_which_the_change_from_the_perfect_film_eV": 0.58, "shift_with_the_hole_eV": {"r²SCAN": 0.1, "LAK": 0.14, "HSE06": 0.09}}, {"line": "Zn 2p of atom 38", "is": "a metal with a share of the trapped electrons", "neighbours": "O at 1.97, 2.06 and 2.23 Å; nearest metal Ga at 2.57 Å", "from_the_defect_Å": 3.48, "in_the_perfect_film": "O at 1.96, 1.98, 2.00 and 2.00 Å; nearest metal Zn at 2.98 Å", "moved_from_there_Å": 0.39, "s_electrons_gained_in_r²SCAN": 0.05, "initial-state_shift_in_r²SCAN_eV": 0.71, "of_which_the_change_from_the_perfect_film_eV": 0.81, "shift_with_the_hole_eV": {"r²SCAN": 0.2, "LAK": 0.19, "HSE06": 0.15}}], "other_atoms_within_4_Å": {"columns": "the atom (and its neighbours), its distance from the defect in Å, its initial-state shift in r²SCAN, and the change in that from the perfect film, in eV", "rows": ["Zn 62 (3 O and 1 H, was 4 O) 1.90 0.13 0.70", "Zn 63 (4 O, was 5 O) 2.31 -0.07 0.45", "O 101 (GaZn3) 2.43 -0.07 0.14", "O 120 (GaZn2) 2.60 -0.43 -0.01", "O 153 (GaZn2) 2.73 -0.03 0.08", "O 116 (Zn4) 2.83 -0.22 0.21", "O 132 (Zn4) 3.11 -0.09 0.01", "O 112 (GaZn3) 3.16 0.23 -0.02", "O 111 (GaZn2) 3.22 -0.18 -0.10", "Zn 27 (4 O) 3.34 -0.18 -0.06", "Zn 57 (4 O, was 5 O) 3.40 -0.10 -0.08", "Zn 39 (4 O) 3.48 -0.10 -0.19", "O 105 (Zn4) 3.68 -0.04 -0.06", "O 118 (GaZn3) 3.75 -0.09 -0.05", "Zn 25 (5 O) 3.76 -0.32 0.15", "Ga 2 (4 O) 3.81 -0.63 -0.08", "Zn 30 (4 O) 3.82 0.07 -0.03", "O 109 (GaZn2) 3.85 -0.60 0.02", "Zn 71 (4 O) 3.88 -0.10 0.00", "Zn 68 (4 O) 3.92 0.15 -0.32"]}, "initial-state_shifts_in_r²SCAN_of_the_cell's_83_O": {"mean_change_from_the_perfect_film_of_the_11_within_4_Å_eV": 0.05, "greatest_eV": {"here": 0.93, "at_the_same_sites_in_the_perfect_film": 0.89}, "number_over_+0.8_eV": {"here": 1, "at_the_same_sites_in_the_perfect_film": 1}}, "rough_addition_to_the_shifts_beside_the_defect_if_it_were_alone,_with_no_background_or_free_carriers,_as_a_point_charge_in_the_film's_calculated_static_permittivity_eV": -0.26, "mean_seconds_for_one_hole_on_16_vCPUs,_with_the_last_two_starting_from_r²SCAN's_orbitals": {"the start in PBEsol": 248, "r²SCAN": 323, "LAK": 336, "HSE06": 2568}, "run_times": ["r²SCAN ground state, with core levels and field gradients, in VASP, 2 runs (156 atoms): 440 to 522 s each on 16 vCPUs (AMD EPYC).", "single points with a core hole in r²SCAN, then LAK, then HSE06, in VASP, 4 runs (156 atoms): 3,067 to 4,386 s each on 16 vCPUs (AMD EPYC, Intel Xeon).", "LAK ground state, with core levels and field gradients, in VASP (156 atoms): 868 s on 16 vCPUs (AMD EPYC).", "HSE06 ground state, with core levels and field gradients, in VASP (156 atoms): 3,405 s on 16 vCPUs (AMD EPYC)."]}